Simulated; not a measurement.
{"formula": "LiCePO", "space_group": "P4/nmm", "property": "refractive index and optical absorption", "method": {"name": "r²SCAN by independent particles, moved to HSE06's gap, without excitons, local fields, phonons or spin–orbit coupling", "program": "dft", "known_error": "In our tests on 54 crystals with direct gaps over 1.2 eV, it missed the refractive index measured below the gap by 3% on average, while Abbe numbers were about a quarter too high, and absorption near the edge was often only half the measured."}, "notes": ["The onsets share the error of HSE06's gap. In our three tests on gaps that end in an empty f level, HSE06 without spin–orbit coupling lay 0 to 1.1 eV above the measured optical gap."], "caution": "Some of these results are doubtful; see the notes after them.", "values": {"refractive_index_at_long_wavelengths": 4.4, "electronic_permittivity": 19.4, "refractive_index_at_589_nm": 2.15, "refractive_index_at_589_nm_by_polarisation": {"across c": 2.07, "along c": 2.32}, "birefringence_at_long_wavelengths": 0.734, "birefringence_at_589_nm": 0.257, "abbe_number": null, "onset_of_direct_absorption_at_1_per_μm_eV": 0.53, "onset_above_band_gap_eV": 0.01, "onset_of_direct_absorption_at_10_per_μm_eV": 1.08, "direct_absorption_at_589_nm_per_μm": 71, "efficiency_of_an_ideal_solar_cell_0.5_μm_thick_by_direct_absorption_percent": 15.7}, "structure": {"origin_choice": 2, "cell": {"a": 3.855, "c": 8.682}, "sites": [["Li", "2a", 0.75, 0.25, 0], ["Ce", "2c", 0.25, 0.25, 0.352], ["P", "2c", 0.25, 0.25, 0.8141], ["O", "2b", 0.75, 0.25, 0.5]], "relaxed_in": "r²SCAN", "starting_structure": "a calculated one, made by putting other elements into a structure from the Materials Project or the Crystallography Open Database and relaxing it with the learned potential PET-OMat"}, "ground_state": {"method": "r²SCAN", "program": "dft", "energy_above_hull_meV_per_atom": 38, "magnetic_order": "none"}, "notes_on_the_results": {"notes": ["Every transition is moved up by 0.27 eV, which makes the least direct gap 0.52 eV, as in HSE06. That is also its band gap.", "The transition across r²SCAN's least direct gap, at Γ, is weak: its Kane energy 2|p|²/m is 0.33 eV, as a mean over polarisations (0.49 across c and 0.00 along c). Several states lie at each end, and the Kane energy is summed over those at one end. No transition at that point up to 3.0 eV higher has a mean Kane energy of 1 eV.", "Some polarisation reaches 1 per μm at 0.52 eV, and at 0.72 eV all of them do, a spread of 0.20 eV. By axis, it is first reached at 0.52 eV across c and 0.72 eV along c.", "Up to 8 eV, the mean ε₂, smoothed by 0.1 eV, has peaks of 27 at 1.5 eV, 6.8 at 4.2 eV and 6.5 at 5.8 eV.", "Light of 589 nm lies above the direct gap, so the index there is the real part of a complex one, which we haven't tested and which can change fast with the wavelength. The mean index doesn't rise from 656 nm to 486, where it is 3.07 and 1.04, so it has no Abbe number.", "Sunlight (AM1.5G) offers 66.2 mA/cm² above the band gap of 0.52 eV, of which a film 500 nm thick on a mirror, with no reflection at its front, absorbs 65.7. With only the radiative loss of a perfect absorber with that gap, a film's efficiency would be 15.7%. That is as uncertain as the absorption near the edge.", "The shift exceeds the gap that it corrects, so the strength of the absorption near the edge is uncertain. r²SCAN misplaces the f levels of Ce, so the transitions from or to them are unreliable.", "Spin–orbit coupling, which is left out, narrows the least direct gap by 0.15 eV, and may move the onsets by as much.", "The remaining notes are on the crystal's structure and ground state.", "In r²SCAN, a gap as narrow as this crystal's is often half the real one, or less."]}, "run_times": {"this_property": ["HSE06 single point with band energies, 2 runs (8 atoms, 147 k-points): 98 s (bands at 7 k-points) and 2.0 min (bands at 5 k-points) on 16 vCPUs (Intel Xeon).", "HSE06 single point (8 atoms, 147 k-points): 32 s on 16 vCPUs (Intel Xeon).", "r²SCAN single point with independent-particle optics (8 atoms, 256 k-points, 128-point k-mesh for the optics, 78 bands, k·p interpolation between the k-points): 22 s on 4 vCPUs (Intel Xeon).", "r²SCAN single point with independent-particle optics (8 atoms, 256 k-points, 1 k-point for the optics, 35 empty bands): 24 s on 4 vCPUs (Intel Xeon).", "Together these used 70 vCPU-minutes."]}}